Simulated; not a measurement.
{"formula": "YAcWO6", "space_group": "P312", "property": "effective masses", "method": {"name": "r²SCAN without spin–orbit coupling or phonons, as the bare bands' conductivity masses, averaged over each edge's carriers at 300 K", "program": "The DFT code and BoltzTraP2 26.3.1", "known_error": "In our tests against HSE06 with spin–orbit coupling, r²SCAN's mean masses were 8% off for the electrons of 12 semiconductors and 13% off for the holes of nine, which were mostly too light."}, "notes": ["A carrier's mass is the harmonic mean over directions.", "The distance to the next band is the least at one k-point, among the states within 0.1 eV of the edge.", "Spin–orbit coupling on its heavy atoms can change the masses markedly.", "The remaining notes are on the crystal's structure and ground state.", "In a wide-gap oxide of Ti, V, Nb, Ta, Mo or W, the gap in r²SCAN is typically 0 to 15% below the measured edge of absorption, by our tests."], "values": {"electron_mass_mₑ": 2.9, "electron_masses_by_direction_mₑ": {"in the ab plane": 4.7, "along c": 1.6}, "electron_density_of_states_mass_mₑ": 2.7, "effective_density_of_conduction_states_at_300_K_per_cm3": 1.1e+20, "conduction_bottom_at": "Γ", "distance_to_the_next_conduction_band_eV": 0.25, "hole_mass_mₑ": 1.5, "hole_masses_by_direction_mₑ": {"in the ab plane": 1.4, "along c": 1.8}, "hole_density_of_states_mass_mₑ": 1.4, "effective_density_of_valence_states_at_300_K_per_cm3": 4.2e+19, "valence_top_at": "Γ", "distance_to_the_next_valence_band_eV": 0.23}, "structure": {"cell": {"a": 5.561, "c": 5.198}, "sites": [["Y", "1a", 0, 0, 0], ["Ac", "1d", "1/3", "2/3", 0.5], ["W", "1e", "2/3", "1/3", 0], ["O", "6l", 0.3744, 0.0545, 0.7898]], "relaxed_in": "r²SCAN", "starting_structure": "a calculated one from the Alexandria database"}, "ground_state": {"method": "r²SCAN", "program": "dft", "energy_above_hull_meV_per_atom": 79, "magnetic_order": "none"}, "run_times": {"this_property": ["r²SCAN single point with band energies, 2 runs (9 atoms, 80 k-points): 13 s (bands at 15 k-points) and 28 s (bands at 65 k-points) on 4 vCPUs (Intel Xeon).", "r²SCAN single point with band energies, 3 runs (9 atoms, 80 k-points): from 17 s (bands at 197 k-points) to 32 s (bands at 320 k-points) on 16 vCPUs (Intel Xeon), summing to 66 s.", "BoltzTraP2, band interpolation and Boltzmann transport (9 atoms, 6 bands, 253 irreducible k-points): 6 s on 4 vCPUs (AMD EPYC).", "Together these used 21 vCPU-minutes."]}}